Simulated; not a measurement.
{"formula": "Na4OBr2", "space_group": "I4/mmm", "property": "orbital make-up of the electronic states", "method": {"name": "r²SCAN, with Löwdin's projections of the states", "program": "our DFT code", "known_error": "In our tests on 61 crystals, our DFT code and VASP agreed within 0.05 eV on a centre and 1 point on a share nine times in ten, but another choice of orbitals often changes a share by 10 to 60% of itself, and typically moves a centre by 0.1 eV, or by 0.3 for an early metal's d and 0.7 for a metal's p."}, "notes": ["Our DFT code projects the states on free atoms' orbitals, made orthogonal by Löwdin's method, and our own script averages over energy, so counts and shares are approximate.", "A shell's centre is the mean energy of the middle 80% of its filled states, over all its element's atoms, and its marks are the means around their 10% and 90% points. Its count includes its share of the bonds, so a formally empty shell has one too.", "What a shell has below the lowest energy that is counted, as in the 2s bands of N, O and F, is left out, so its count can be short.", "Energies are from the valence-band top, and states are counted down to −12 eV. A shell may have gaps between its marks, so its centre is a mean and needn't be a level. Weight in a distant band can pull a mark far out, and the centre too.", "The shares of the highest filled and the lowest empty state are means over any states that are degenerate with them. Those within 0.3 eV can differ, since a flatter band nearby can outweigh that state.", "These states are calculated without spin–orbit coupling, which would split Br 4p.", "The remaining notes are on the crystal's structure and ground state.", "The gap in r²SCAN is typically 20 to 30% too narrow, by our tests."], "caution": "Some of these results are doubtful; see the notes after them.", "values": {"filled_shells": {"O 2p": {"electrons_per_atom": 5.5, "centre_eV": -0.25, "lower_mark_eV": -0.4, "upper_mark_eV": -0.1}, "Br 4p": {"electrons_per_atom": 5.7, "centre_eV": -3.04, "lower_mark_eV": -3.6, "upper_mark_eV": -2.6}}, "shares_within_0.3_eV_of_the_valence_band_top_percent": {"O 2p": 91, "Br 4p": 3, "the rest": 6}, "shares_within_0.3_eV_of_the_conduction_band_bottom_percent": {"Br 4p": 2, "O 2p": 1, "the rest": 97}, "shares_of_the_highest_filled_state_percent": {"O 2p": 94, "Br 4p": 3, "the rest": 4}, "shares_of_the_lowest_empty_state_percent": {"the rest": 100}}, "structure": {"cell": {"a": 4.484, "c": 14.853}, "sites": [["Na", "4c", 0, 0.5, 0], ["Na", "4e", 0, 0, 0.1521], ["O", "2a", 0, 0, 0], ["Br", "4e", 0, 0, 0.3495]], "relaxed_in": "r²SCAN", "starting_structure": "a measured one from the Crystallography Open Database"}, "ground_state": {"method": "r²SCAN", "program": "our DFT code", "energy_above_hull_meV_per_atom": 1, "magnetic_order": "none"}, "notes_on_the_results": {"notes": ["The rest of the states lies in shells that aren't named, such as most elements' outer s, or in no orbital, as between the atoms. At the conduction-band bottom it is so large that the named shells are a poor description. Most metals' empty p shells aren't projected on, so their neighbours' counts and shares take in part of that weight."]}, "run_times": {"this_property": ["Our DFT code, r²SCAN single point with density of states (7 atoms, 6×6×6 k-mesh, 13×13×13 k-mesh for the density of states): 8 s on 16 vCPUs (AMD EPYC)."]}}